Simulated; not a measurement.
{"formula": "Ca2Mg2GeSi", "space_group": "P4mm", "property": "doping limits", "method": {"name": "r²SCAN supercells of the charged native defects, at one k-point, corrected for their size, and set against HSE06's band edges", "program": "VASP 6.6.1, with our DFT code for the band edges and the permittivity, and pydefect 0.10.1 for the correction", "known_error": "Where two crystals' limits differed by 0.75 eV or more, the one with the lower value had reached the higher measured carrier density in 26 of 26 p-type pairs, mostly against three oxides, and 36 of 47 n-type ones, and in wide gaps the limits can be too hopeful by 0.7 eV or more."}, "notes": ["A limit is the Fermi level at which the first of these native defects costs nothing, and says nothing of whether a dopant dissolves or is shallow."], "caution": "The crystal's structure or ground state is in some doubt; see the notes after the results.", "structure": {"cell": {"a": 4.391, "c": 7.295}, "sites": [["Ca", "1a", 0, 0, 0], ["Ca", "1b", 0.5, 0.5, 0.3086], ["Mg", "2c", 0.5, 0, 0.6554], ["Ge", "1a", 0, 0, 0.4214], ["Si", "1b", 0.5, 0.5, 0.8853]], "relaxed_in": "r²SCAN", "starting_structure": "a calculated one from the Open Quantum Materials Database"}, "values": {"host_band_gap_eV": 0.5, "p_type_limit_above_valence_band_eV": -0.78, "n_type_limit_below_conduction_band_eV": -0.56, "growth_for_these_limits": "the best for each doping"}, "ground_state": {"method": "r²SCAN", "program": "our DFT code", "energy_above_hull_meV_per_atom": 24, "magnetic_order": "none"}, "notes_on_the_results": {"notes": ["The limits are from vacancies of Ca, Mg, Ge and Si; interstitial Ca, Mg, Ge and Si; the antisites Ge on Ca, Ge on Mg, Si on Ca, Si on Mg, Ca on Ge, Ca on Si, Mg on Ge and Mg on Si. Net charges are in brackets, with any spin. With its electrons paired, each is taken at its usual charges, or, if it has none, at growing charges of both signs, up to one that is too great for it, and beyond 4 only as far as its ions' full charges lead. Unpaired electrons are tried where one of those states has a level for them. A listed state needn't be the defect's stable one anywhere in the gap, and at a high charge may include carriers that the host traps beside it. The supercell has 48 atoms, and its images lie 11.4 Å apart. There, at one mean-value k-point, away from Γ, VASP relaxed 150 defect structures with PBEsol, and then, with r²SCAN, each defect's best at each charge that it held. A relaxation stops, often at its first step in the second functional, once it is predicted to gain under 4 meV more in the first or 8 meV in the second, and that gain is counted. One that runs out of steps may have up to 50 meV left. The size correction (after Kumagai and Oba) uses a static permittivity of 23 to 27 by axis, from our DFT code's perturbation theory with r²SCAN. That functional gives this crystal a direct gap of only 0.32 eV, so the permittivity is a rough one, from a coarse k-mesh that avoids the points of high symmetry.", "Aligned by the mean electrostatic potential, HSE06's valence-band top lies 0.16 eV below r²SCAN's, and its conduction-band bottom 0.06 eV above r²SCAN's, whose gap is 0.28 eV with the supercell's settings. The chemical potentials are bounded by the crystal's competing phases, calculated in our DFT code with r²SCAN at 0 K. Any lower form of its own formula is ignored. These energies put the crystal 24 meV per atom above its competing phases of other formulas, which is within the functional's error, so it is taken as level with them, which narrows the chemical potentials' range or fixes them.", "p-type limit: −0.78 eV, counted from the valence-band top into the gap, and so inside the band. Only with the Fermi level there would the Ge vacancy (2+) and Si on Mg (2+) cost nothing. This is with chemical potentials, counted from the elements at 0 K, of −0.99 eV for Ca, −0.09 eV for Mg, −0.91 eV for Ge and −0.44 eV for Si, in equilibrium with solid CaMgGe from the Materials Project, solid CaMgSi from the Materials Project and solid Mg₂Si from the Materials Project.", "In that growth, with the Fermi level at the valence-band top, the formation energies, in the order in which the donors would pin it, are 1.56 eV for the Ge vacancy (2+), 1.56 eV for Si on Mg (2+), 1.68 eV for the Si vacancy (2+), 1.82 eV for interstitial Mg (2+), 2.06 eV for Ge on Mg (2+), 4.62 eV for interstitial Si (4+), 5.05 eV for interstitial Ge (4+), 5.15 eV for Ca on Ge (4+), 5.26 eV for Ca on Si (4+), 2.67 eV for interstitial Si (2+), 2.76 eV for interstitial Ge (2+), 2.84 eV for interstitial Ca (2+), 4.68 eV for Ca on Ge (3+, spin 1/2), 4.81 eV for Ca on Si (3+, spin 1/2), 2.03 eV for interstitial Si (+, spin 1/2), 4.71 eV for Ca on Si (2+, spin 1), 4.76 eV for Ca on Ge (2+, spin 1), 2.40 eV for interstitial Ge (+, spin 1/2), 4.87 eV for Ca on Ge (+, spin 1/2) and 4.90 eV for Ca on Si (+, spin 3/2). Where a defect costs more at a greater charge, by these energies it never takes that charge with the Fermi level in the gap. Around the Ge vacancy (2+), its 4 nearest Mg (at first 2.78 Å away) move about 0.05 Å outwards, and its 5 nearest Ca (at first 3.07 to 3.21 Å away) move about 0.15 Å outwards.", "n-type limit: −0.56 eV, counted from the conduction-band bottom into the gap, and so inside the band. Only with the Fermi level there would the Mg vacancy (2−) cost nothing. This is with chemical potentials, counted from the elements at 0 K, of −0.39 eV for Ca, 0.00 eV for Mg, −1.59 eV for Ge and −1.12 eV for Si, in equilibrium with elemental Mg, solid CaMgGe from the Materials Project, solid CaMgSi from the Materials Project and solid CaMg₂ from the Materials Project.", "In that growth, with the Fermi level at the conduction-band bottom, the formation energies, in the order in which the acceptors would pin it, are 1.11 eV for the Mg vacancy (2−), 1.32 eV for the Ca vacancy (2−), 1.69 eV for Mg on Ge (2−), 1.73 eV for Mg on Si (2−), 4.23 eV for Si on Ca (4−), 4.43 eV for Ge on Ca (4−), 3.95 eV for Si on Ca (3−, spin 1/2), 4.00 eV for Ge on Ca (3−, spin 1/2), 3.04 eV for interstitial Si (2−), 1.54 eV for Mg on Ge (−, spin 1/2), 3.09 eV for Si on Ca (2−), 3.19 eV for Ge on Ca (2−), 1.62 eV for Mg on Si (−, spin 1/2), 3.56 eV for interstitial Ge (2−), 3.36 eV for interstitial Si (−, spin 1/2), 3.37 eV for Si on Ca (−, spin 1/2), 3.48 eV for Ge on Ca (−, spin 1/2) and 3.88 eV for interstitial Ge (−, spin 1/2). Where a defect costs more at a greater charge, by these energies it never takes that charge with the Fermi level in the gap. Around the Mg vacancy (2−), its 2 nearest Si (at first 2.76 Å away) move about 0.1 Å outwards, its 2 nearest Ge (at first 2.78 Å away) move about 0.1 Å outwards, its 4 nearest Mg (at first 3.10 Å away) move about 0.1 Å inwards, and its 4 nearest Ca (at first 3.34 Å away) move about 0.15 Å inwards.", "The Ge vacancy (4+), the Ge vacancy (3+), the Si vacancy (4+), the Si vacancy (3+), interstitial Ge (3+), interstitial Si (3+), Ge on Ca (2+), Ge on Ca (+), Si on Ca (2+), Si on Ca (+), Ca on Ge (6+), Ca on Ge (5+), Ca on Si (6+) and Ca on Si (5+) are left out, since each doesn't hold that charge here, and takes electrons from the valence band or from distant atoms. The Ge vacancy (4−), the Ge vacancy (2−), the Ge vacancy (3−), the Ge vacancy (−), the Si vacancy (4−), the Si vacancy (2−), the Si vacancy (3−), the Si vacancy (−), interstitial Ge (4−), interstitial Ge (3−), interstitial Si (4−), interstitial Si (3−), Ge on Ca (6−), Ge on Ca (5−), Si on Ca (6−), Si on Ca (5−), Ca on Ge (2−), Ca on Ge (−), Ca on Si (2−) and Ca on Si (−) are left out, since each doesn't hold that charge here, and gives electrons to the conduction band or to distant atoms. Whether a defect holds a charge was tested only in PBEsol or r²SCAN, so a state that is left out might be held with the Fermi level between r²SCAN's band edge and HSE06's. Both limits lie beyond r²SCAN's own band edges, so such a state could pin the Fermi level sooner. A hole or an electron in a wide orbital that is made of a band's own states is taken to move with that band's edge from r²SCAN to HSE06. The formation energies above include that change, which is 0.32 eV for interstitial Ge (4+), 0.32 eV for interstitial Si (2+), 0.32 eV for interstitial Si (4+), 0.06 eV for Ca on Ge (2+, spin 1), 0.12 eV for Ca on Ge (+, spin 1/2), 0.06 eV for Ca on Si (+, spin 3/2), 0.25 eV for Ge on Ca (4−), 0.06 eV for Ge on Ca (3−, spin 1/2), 0.12 eV for Si on Ca (4−), 0.06 eV for Si on Ca (3−, spin 1/2), 0.25 eV for Mg on Ge (2−), 0.12 eV for Mg on Ge (−, spin 1/2), 0.25 eV for Mg on Si (2−) and 0.12 eV for Mg on Si (−, spin 1/2). Far inside a band, a charge state that wasn't calculated can form first. So may one that the defect doesn't hold at the band's edge. Such a limit can therefore be too hopeful, by up to about 1 eV.", "The remaining notes are on the crystal's structure and ground state.", "In r²SCAN, a gap as narrow as this crystal's is often half the real one, or less."]}, "run_times": {"this_property": ["Our DFT code, r²SCAN single point (6 atoms, 64 k-points): 7 s on 4 vCPUs (Intel Xeon).", "Our DFT code, HSE06 single point with band energies, 6 runs (6 atoms, 108 k-points): from 31 s (bands at 4 k-points) to 97 s (bands at 6 k-points) on 16 vCPUs, summing to 6.1 min.", "Our DFT code, r²SCAN single point with band energies (6 atoms, 128 k-points, bands at 4 k-points): 9 s on 4 vCPUs (Intel Xeon).", "Our DFT code, r²SCAN DFPT permittivity and Born charges with their ground state (6 atoms, 75 k-points): 3.2 min on 4 vCPUs (Intel Xeon).", "Our DFT code, r²SCAN DFPT Γ-point phonons with their ground state (6 atoms, 75 k-points): 10 min on 4 vCPUs (Intel Xeon).", "pydefect, finite-size charge corrections, 194 runs: 1 to 4 s each on 4 vCPUs, summing to 6.8 min.", "Its runs, timed or not, include those on the perfect crystal, and any on an element, but not those behind its hull of competing phases."]}}